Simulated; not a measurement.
{"formula": "LaZr3F15", "space_group": "R3m", "property": "electric field gradients and quadrupole couplings", "method": {"name": "r²SCAN", "program": "dft", "known_error": "In our tests on 74 crystals, 83 quadrupole couplings of various elements lay typically 10% from the measured ones, and within 25% four times in five, though small ones can be far off."}, "notes": ["The gradients are for atoms at rest. Vzz is the tensor's principal value of largest size. A coupling is the size of eQVzz/h, for the isotope's tabulated quadrupole moment Q (Stone, IAEA, INDC(NDS)-0833, 2021). A site's number counts its element's sites in the structure's order.", "The remaining notes are on the crystal's structure and ground state.", "The gap of a halide in r²SCAN is typically 25 to 35% too narrow, by our tests."], "caution": "Some of these results are doubtful; see the notes after them.", "values": {"sites": {"La": {"Vzz_1e21_V_per_m2": -6.64, "asymmetry": 0.0, "Vzz_axis": "along c", "isotope": "139La", "quadrupole_coupling_size_MHz": 33.1, "highest_NQR_line_MHz": 7.09}, "Zr": {"Vzz_1e21_V_per_m2": 10.5, "asymmetry": 0.82, "isotope": "91Zr", "quadrupole_coupling_size_MHz": 44.6, "highest_NQR_line_MHz": 12.2}, "F1": {"Vzz_1e21_V_per_m2": 4.48, "asymmetry": 0.13}, "F2": {"Vzz_1e21_V_per_m2": 7.46, "asymmetry": 0.67}, "F3": {"Vzz_1e21_V_per_m2": 3.44, "asymmetry": 0.26}, "F4": {"Vzz_1e21_V_per_m2": 9.99, "asymmetry": 0.1}}}, "structure": {"cell": {"a": 12.407, "c": 6.213}, "sites": [["La", "3a", 0, 0, 0.0217], ["Zr", "9b", 0.1442, 0.8558, 0.5161], ["F", "9b", 0.0741, 0.9259, 0.3107], ["F", "9b", 0.0801, 0.9199, 0.755], ["F", "9b", 0.2189, 0.7811, 0.7028], ["F", "18c", 0.0802, 0.3746, 0.2954]], "relaxed_in": "r²SCAN", "starting_structure": "a calculated one from the Open Quantum Materials Database"}, "ground_state": {"method": "r²SCAN", "program": "dft", "energy_above_hull_meV_per_atom": 23, "magnetic_order": "none"}, "notes_on_the_results": {"notes": ["Where the asymmetry is near 1, Vzz's sign and axis say little."]}, "run_times": {"this_property": ["r²SCAN single point with electric field gradients (19 atoms, 135 k-points): 25 s on 4 vCPUs (AMD EPYC)."]}}